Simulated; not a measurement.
{"formula": "DyCrB4", "space_group": "Pbam", "property": "Bader charges", "method": {"name": "r²SCAN, with Bader's analysis of the density", "program": "our DFT code", "known_error": "In our tests on ten compounds of lanthanides with 4f in the core, our DFT code's charge on the lanthanide was 0.03 to 0.08 e higher than VASP's, and no other element's differed by more."}, "notes": ["Sites are numbered by element in the order of the structure's list, and are given only where an element's atoms differ by 0.05 e or more.", "A Bader charge is not an oxidation state: in a salt it's usually smaller, and in an alloy it also counts how the atoms share the space.", "Our own script averages the atoms' charges, and gives any maximum of the density on a bond between two like atoms of a non-metal or metalloid to those atoms.", "Electrons between the atoms, as in an electride, count as an atom's unless the density has a maximum there.", "The remaining notes are on the crystal's structure and ground state.", "Dy is calculated as trivalent, with its 4f electrons held in the core, so their moment and levels are left out. Its PAW file is pslibrary's, regenerated with an added f projector that was set by agreement with VASP.", "r²SCAN can give a metal moments that are too large, or that the real one lacks, and can choose the wrong order."], "values": {"mean_charges_e": {"Dy": 1.66, "Cr": 0.9, "B": -0.64}, "charges_of_unlike_sites_e": {"B1": -0.63, "B2": -0.68, "B3": -0.6, "B4": -0.65}, "mean_basin_volumes_Å3": {"Dy": 13.4, "Cr": 9.4, "B": 9.0}}, "structure": {"cell": {"a": 5.935, "b": 11.476, "c": 3.453}, "sites": [["Dy", "4g", 0.1239, 0.1513, 0], ["Cr", "4g", 0.1262, 0.4173, 0], ["B", "4h", 0.0251, 0.6911, 0.5], ["B", "4h", 0.1132, 0.5465, 0.5], ["B", "4h", 0.1375, 0.9678, 0.5], ["B", "4h", 0.2178, 0.8154, 0.5]], "relaxed_in": "r²SCAN", "starting_structure": "a calculated one from the Materials Project"}, "ground_state": {"method": "r²SCAN", "program": "our DFT code", "energy_above_hull_meV_per_atom": 0, "magnetic_order_without_4f_moments": "antiferromagnetic"}, "run_times": {"this_property": ["Our DFT code, r²SCAN single point with Bader charges (24 atoms, 360 k-points, spin-polarised): 97 s on 16 vCPUs (AMD EPYC)."]}}